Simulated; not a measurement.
{"formula": "Li2CuIBr2", "space_group": "Cmc2_1", "property": "band gap", "method": {"name": "HSE06, without phonons or spin–orbit coupling, but for the values that name the coupling", "program": "dft"}, "notes": ["The change that spin–orbit coupling makes to the gap is from HSE06 made self-consistent with it.", "The remaining notes are on the crystal's structure and ground state.", "r²SCAN binds monovalent Cu in halides too weakly against divalent Cu and the metal, by 0.3 to 0.5 eV for each Cu atom in our tests against measurement. So it makes the real CuCl, CuBr and CuI unstable, and halides with less Cu too stable."], "values": {"band_gap_eV": 4.1, "gap_type": "direct", "valence_top_at": "Γ", "conduction_bottom_at": "Γ", "least_direct_gap_eV": 4.1, "band_gap_with_spin_orbit_eV": 3.99, "least_direct_gap_with_spin_orbit_eV": 3.99}, "structure": {"cell": {"a": 12.349, "b": 7.226, "c": 6.883}, "sites": [["Li", "8b", 0.1784, 0.1527, 0], ["Cu", "4a", 0, 0.3305, 0.4816], ["I", "4a", 0, 0.3341, 0.8549], ["Br", "8b", 0.1645, 0.1686, 0.364]], "relaxed_in": "r²SCAN+rVV10", "starting_structure": "a calculated one from the Alexandria database"}, "ground_state": {"method": "r²SCAN+rVV10", "program": "dft", "energy_above_hull_meV_per_atom": 68, "band_gap_eV": 2.92, "band_gap_with_spin_orbit_eV": 2.87, "magnetic_order": "none"}, "notes_on_the_results": {"on_the_method": {"known_error": "In our tests on ten ionic halides to which it gave 4 to 6 eV, HSE06 was 1.1 to 2.6 eV narrower than the measured band gap."}}, "run_times": {"this_property": ["HSE06 single point with band energies (12 atoms, 36 k-points, bands at 4 k-points): 36 s on 16 vCPUs (Intel Xeon).", "HSE06 single point (12 atoms, 3×3×3 k-mesh): 25 s on 16 vCPUs (Intel Xeon).", "HSE06+SOC single point (12 atoms, 3×3×3 k-mesh): 1.9 min on 16 vCPUs (Intel Xeon).", "Together these used 47 vCPU-minutes."]}}